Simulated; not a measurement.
{"formula": "CsPrTiSe4", "space_group": "P2_1/m", "property": "refractive index and optical absorption", "method": {"name": "r²SCAN+rVV10 by independent particles, moved to HSE06's gap, without excitons, local fields, phonons or spin–orbit coupling", "program": "our DFT code", "known_error": "We have no test with 4f electrons held in the core, and in our tests on 54 other crystals with direct gaps over 1.2 eV, it missed the refractive index measured below the gap by 3% on average."}, "notes": ["The 4f electrons of Pr are held in the core, so every transition from or to them is missing, and the real crystal can absorb light below these onsets.", "The onsets share the error of HSE06's gap. In our tests on six semiconductors with 4f electrons in the core, HSE06's gap was narrower than the measured one, mostly an edge of absorption, by 0.35 eV on average and by up to 0.6.", "Coordinates of k are in the reciprocal axes of the conventional cell.", "The remaining notes are on the crystal's structure and ground state.", "Pr is calculated as trivalent, with its 4f electrons held in the core, so their moment and levels are left out. Its PAW file is pslibrary's, regenerated with an added f projector that was set by agreement with VASP.", "The gap in r²SCAN+rVV10 is usually too narrow, but the 4f levels that are left out, above all Pr's and Tb's, can really lie inside a wide gap, and make the real one narrower still."], "structure": {"cell": {"a": 6.917, "b": 7.034, "c": 9.791, "beta": 109.32}, "sites": [["Cs", "2e", 0.2331, 0.25, 0.4384], ["Pr", "2e", 0.2767, 0.25, 0.9547], ["Ti", "2e", 0.7138, 0.25, 0.827], ["Se", "2e", 0.9222, 0.25, 0.0709], ["Se", "2e", 0.9166, 0.25, 0.6752], ["Se", "4f", 0.4789, 0.5088, 0.7898]], "relaxed_in": "r²SCAN+rVV10", "starting_structure": "a calculated one from the Alexandria database"}, "values": {"refractive_index_at_long_wavelengths": 2.42, "electronic_permittivity": 5.84, "refractive_index_at_589_nm": 2.65, "refractive_index_at_589_nm_by_polarisation": {"nearly perpendicular to the ab plane": 2.53, "along b": 2.69, "at 3° from a": 2.73}, "birefringence_at_long_wavelengths": 0.126, "birefringence_at_589_nm": 0.192, "abbe_number": null, "onset_of_direct_absorption_at_1_per_μm_eV": 2.63, "onset_above_band_gap_eV": 0.11, "onset_of_direct_absorption_at_10_per_μm_eV": 2.91, "direct_absorption_at_589_nm_per_μm": 0, "efficiency_of_an_ideal_solar_cell_0.5_μm_thick_by_direct_absorption_percent": 9.6}, "ground_state": {"method": "r²SCAN+rVV10", "program": "our DFT code", "energy_above_hull_meV_per_atom": 9, "magnetic_order_without_4f_moments": "none"}, "notes_on_the_results": {"notes": ["Every transition is moved up by 0.53 eV, which makes the least direct gap 2.58 eV, as in HSE06. The band gap in HSE06 is 2.52 eV, and without phonons nothing is absorbed between the two.", "The transition across r²SCAN+rVV10's least direct gap, at a point near k = (0.32, 0, 0.02), is weak: its Kane energy 2|p|²/m is 0.02 eV, as a mean over polarisations. The first transition at that point whose mean Kane energy is 1 eV or more lies 0.21 eV higher.", "Some polarisation reaches 1 per μm at 2.60 eV, and at 3.09 eV all of them do, a spread of 0.48 eV. The first polarisation lies along b and the last at 44° from c, 90° apart.", "Up to 10 eV, the mean ε₂, smoothed by 0.1 eV, has peaks of 7.5 at 3.7 eV, 7.6 at 4.2 eV, 6.0 at 5.3 eV and 6.1 at 6.2 eV.", "The mean index rises by 0.2919 from 656 to 486 nm, for an Abbe number of 5.7, which doesn't count, since the crystal absorbs at or near those wavelengths.", "Sunlight (AM1.5G) offers 5.9 mA/cm² above the band gap of 2.52 eV, of which a film 500 nm thick on a mirror, with no reflection at its front, absorbs 4.7 by direct transitions. With only the radiative loss of a perfect absorber with that gap, a film's efficiency would be 9.6%."]}, "run_times": {"this_property": ["Our DFT code, HSE06 single point with band energies (14 atoms, 24 k-points, bands at 7 k-points): 7.9 min on 16 vCPUs (Intel Xeon).", "Our DFT code, r²SCAN+rVV10 single point with independent-particle optics (14 atoms, 36 k-points, 194 bands, k·p interpolation between the k-points): 95 s on 4 vCPUs (Intel Xeon).", "Our DFT code, r²SCAN+rVV10 single point with independent-particle optics (14 atoms, 36 k-points, 1 k-point for the optics, 48 empty bands): 55 s on 4 vCPUs (Intel Xeon).", "Together these used 2.3 vCPU-hours."]}}